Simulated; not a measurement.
{"material": "amorphous Al₂Hf₂O₇ on GaSb", "family": "amorphous insulators on silicon, germanium and other cubic channels", "design": {"channel": "GaSb", "host": "Hf", "guest": "Al", "share": 0.5, "nitrogen": 0}, "what": "one cell of amorphous Al₂Hf₂O₇", "formula": "Al20Hf20O70", "method": "Quenched from the melt with the learned potential PET-MAD, which also gave the vibrations, and relaxed with its cell in r²SCAN (our DFT code). The gap with vibrations is from one snapshot, so its difference from the gap at rest is noisy. A gap is at Γ. It passes over one filled level for every 20 anions, and up to as many empty ones that are spread over fewer than ten atoms. The optical permittivity is from r²SCAN in VASP.", "check_against_measurements": {"summary": "This method failed its check, against internal photoemission from one group on 12 channels and photoemission from seven groups on silicon. Between channels, a change in the insulator's conduction edge over the channel's valence edge was 0.68 eV off (root mean square), where 0.5 was allowed and predicting no change gives 0.70. A change of insulator was 0.69 eV off for electrons, against 0.64, and 0.87 for holes, against 0.92. Without silica, both were about twice as far off as predicting no change. Against internal photoemission, the conduction edges of insulators other than silica lay 0.5 eV too low on silicon, on average, and 0.5 eV too high on germanium. Barriers for holes were 0.7 eV too high on average, and Al₂O₃'s and HfO₂'s on silicon 0.9 to 2.3 eV too high. Nine of the alloy channels weren't compared, SiGe among them. The channel's gap, which the barrier for electrons subtracts, is unchecked, as are the density, the permittivity and the bonds.", "properties": {}}, "caveats": ["By our own rule, a cell is partly crystallised if its cations' strongest Bragg peak is over half a perfect crystal's. Glassy ones have 0.15 to 0.4 of it, and some lie between.", "The hybrid's gaps of these glasses can miss those of real films by about 2 eV either way. Silica's is 9.9 eV against a measured 8.9 (Afanas'ev and Stesmans, 2000)."], "quench_ps": 14.7, "partly_crystallised": false, "density_g_cm3": 6.527, "optical_permittivity_zz": 3.569, "gap_ev": {"r2scan": 4.743, "hse06": 5.82, "dielectric_dependent_pbe0": 6.867, "dielectric_dependent_pbe0_with_vibrations": 6.683}, "cations": {"Al": {"anions_around": 4.35, "median_bond_angstrom": 1.793}, "Hf": {"anions_around": 6.65, "median_bond_angstrom": 2.139}}, "largest_force_left_ev_angstrom": 0.046, "structure_from_learned_potential": {"lattice_angstrom": [[10.991, 0.0, 0.0], [0.0, 10.991, 0.0], [0.0, 0.0, 10.991]], "sites_fractional": [["Al", 0.1361, 0.9908, 0.7273], ["O", 0.4941, 0.3355, 0.2952], ["O", 0.287, 0.9696, 0.6879], ["Hf", 0.5353, 0.3613, 0.4867], ["O", 0.6627, 0.0729, 0.968], ["Hf", 0.7334, 0.8661, 0.3512], ["O", 0.0309, 0.0569, 0.626], ["O", 0.261, 0.7887, 0.5281], ["Hf", 0.2431, 0.7274, 0.7659], ["O", 0.7484, 0.6722, 0.0808], ["O", 0.2175, 0.6919, 0.1315], ["O", 0.0999, 0.6624, 0.3728], ["O", 0.3886, 0.2278, 0.4789], ["Hf", 0.0026, 0.499, 0.6686], ["O", 0.0491, 0.3471, 0.5708], ["Al", 0.6204, 0.0168, 0.1049], ["O", 0.8687, 0.2229, 0.3586], ["Hf", 0.5531, 0.3719, 0.8555], ["O", 0.4819, 0.7143, 0.1517], ["O", 0.4468, 0.0133, 0.5164], ["Hf", 0.1312, 0.5354, 0.2377], ["O", 0.6469, 0.2325, 0.763], ["O", 0.6827, 0.4658, 0.7671], ["Hf", 0.7399, 0.6136, 0.8694], ["O", 0.3769, 0.6299, 0.6753], ["Al", 0.7872, 0.1655, 0.475], ["O", 0.8058, 0.001, 0.4655], ["Al", 0.6136, 0.0861, 0.8218], ["O", 0.0165, 0.7512, 0.9664], ["Hf", 0.381, 0.118, 0.6559], ["O", 0.087, 0.8376, 0.7449], ["O", 0.8911, 0.8759, 0.263], ["Hf", 0.2215, 0.4156, 0.9409], ["Al", 0.1097, 0.7314, 0.5166], ["Hf", 0.2012, 0.2926, 0.4859], ["O", 0.2362, 0.2444, 0.9874], ["Al", 0.0212, 0.5892, 0.9452], ["Al", 0.3639, 0.4681, 0.6855], ["O", 0.9347, 0.6255, 0.7974], ["O", 0.4359, 0.7764, 0.3799], ["O", 0.4621, 0.9736, 0.1031], ["O", 0.8892, 0.5742, 0.5546], ["Al", 0.9454, 0.2816, 0.2408], ["O", 0.208, 0.3705, 0.3049], ["O", 0.9745, 0.4451, 0.2756], ["Hf", 0.6352, 0.3124, 0.1396], ["Al", 0.3584, 0.8966, 0.4587], ["O", 0.0933, 0.4883, 0.0571], ["O", 0.6462, 0.4936, 0.1878], ["O", 0.9678, 0.6778, 0.1851], ["Al", 0.701, 0.8472, 0.6688], ["Al", 0.93, 0.9546, 0.5589], ["O", 0.1539, 0.1374, 0.4073], ["Al", 0.3473, 0.3457, 0.222], ["O", 0.6244, 0.194, 0.4574], ["O", 0.3736, 0.4401, 0.8433], ["Al", 0.7536, 0.33, 0.6836], ["O", 0.0493, 0.1785, 0.1633], ["O", 0.4852, 0.2836, 0.0298], ["O", 0.537, 0.5517, 0.4753], ["O", 0.3056, 0.4545, 0.5341], ["Hf", 0.864, 0.8322, 0.0752], ["Hf", 0.8318, 0.5486, 0.2048], ["O", 0.955, 0.2283, 0.9303], ["O", 0.48, 0.3575, 0.6652], ["O", 0.8024, 0.7977, 0.8963], ["O", 0.6177, 0.1446, 0.2072], ["O", 0.102, 0.0913, 0.843], ["Hf", 0.1814, 0.0693, 0.2482], ["Al", 0.8574, 0.3484, 0.9673], ["O", 0.3426, 0.1797, 0.2083], ["O", 0.9875, 0.9647, 0.0295], ["O", 0.2273, 0.2119, 0.6558], ["O", 0.1743, 0.5991, 0.8696], ["O", 0.7055, 0.8919, 0.1466], ["Hf", 0.7172, 0.6069, 0.5276], ["O", 0.2777, 0.8246, 0.9128], ["Al", 0.0199, 0.7926, 0.3065], ["Al", 0.4575, 0.8673, 0.2365], ["O", 0.8625, 0.8713, 0.6791], ["Al", 0.9384, 0.7926, 0.803], ["O", 0.127, 0.8923, 0.2348], ["Al", 0.3534, 0.6197, 0.1629], ["O", 0.8891, 0.3734, 0.765], ["O", 0.6969, 0.3385, 0.9677], ["O", 0.6175, 0.967, 0.7214], ["O", 0.2142, 0.0286, 0.0564], ["Hf", 0.1581, 0.8471, 0.0451], ["O", 0.8307, 0.3349, 0.1381], ["O", 0.6825, 0.7957, 0.5133], ["Hf", 0.3728, 0.6289, 0.4739], ["O", 0.5741, 0.9506, 0.3189], ["O", 0.5776, 0.5631, 0.9492], ["O", 0.445, 0.1244, 0.8355], ["O", 0.3413, 0.9718, 0.3136], ["Hf", 0.3736, 0.1282, 0.0128], ["O", 0.6899, 0.6883, 0.7062], ["O", 0.317, 0.5744, 0.3116], ["Al", 0.0564, 0.1172, 0.0008], ["O", 0.1294, 0.6267, 0.632], ["O", 0.8758, 0.5116, 0.9823], ["Al", 0.5997, 0.6191, 0.0965], ["O", 0.7053, 0.4058, 0.5415], ["O", 0.7631, 0.6569, 0.3436], ["O", 0.1137, 0.384, 0.7966], ["Hf", 0.0151, 0.2262, 0.7315], ["O", 0.0102, 0.8457, 0.4706], ["O", 0.3331, 0.4671, 0.1099], ["Hf", 0.4861, 0.1191, 0.3506], ["O", 0.8419, 0.2035, 0.6228]]}, "structure_after_r2scan": {"lattice_angstrom": [[11.283, 0.012, -0.006], [0.012, 10.79, 0.013], [-0.006, 0.013, 10.928]], "sites_fractional": [["Al", 0.1373, 0.9956, 0.7243], ["O", 0.4933, 0.3374, 0.2985], ["O", 0.2844, 0.9529, 0.6969], ["Hf", 0.5388, 0.3597, 0.4895], ["O", 0.6688, 0.0754, 0.9667], ["Hf", 0.7333, 0.8666, 0.3492], ["O", 0.0311, 0.0603, 0.624], ["O", 0.2571, 0.7865, 0.5147], ["Hf", 0.2409, 0.7367, 0.7647], ["O", 0.7448, 0.6729, 0.0757], ["O", 0.2175, 0.6904, 0.1379], ["O", 0.0935, 0.6595, 0.3666], ["O", 0.3969, 0.2258, 0.4862], ["Hf", 0.003, 0.4995, 0.6685], ["O", 0.0549, 0.3401, 0.5774], ["Al", 0.6217, 0.0171, 0.102], ["O", 0.8704, 0.2216, 0.3622], ["Hf", 0.5535, 0.3854, 0.8536], ["O", 0.479, 0.7112, 0.147], ["O", 0.4393, 0.0016, 0.5113], ["Hf", 0.1319, 0.5283, 0.2391], ["O", 0.6412, 0.2374, 0.7617], ["O", 0.6878, 0.473, 0.7626], ["Hf", 0.7446, 0.618, 0.8713], ["O", 0.3725, 0.6373, 0.6741], ["Al", 0.7843, 0.1664, 0.4765], ["O", 0.8058, 0.0004, 0.4684], ["Al", 0.6124, 0.0892, 0.8229], ["O", 0.017, 0.7523, 0.9669], ["Hf", 0.3856, 0.098, 0.6595], ["O", 0.0842, 0.8412, 0.7461], ["O", 0.8888, 0.8835, 0.2657], ["Hf", 0.2202, 0.4177, 0.9392], ["Al", 0.1109, 0.7291, 0.5099], ["Hf", 0.2079, 0.2855, 0.4979], ["O", 0.2376, 0.2433, 0.9841], ["Al", 0.0227, 0.5888, 0.9441], ["Al", 0.3632, 0.4736, 0.6881], ["O", 0.9346, 0.6259, 0.7974], ["O", 0.4344, 0.7713, 0.3721], ["O", 0.468, 0.9745, 0.0972], ["O", 0.8847, 0.568, 0.5575], ["Al", 0.941, 0.2795, 0.2401], ["O", 0.2068, 0.364, 0.3111], ["O", 0.9734, 0.4443, 0.2698], ["Hf", 0.635, 0.3128, 0.1333], ["Al", 0.3519, 0.8918, 0.4429], ["O", 0.0955, 0.4893, 0.0577], ["O", 0.6472, 0.4942, 0.1865], ["O", 0.9584, 0.6856, 0.1817], ["Al", 0.7046, 0.8545, 0.6654], ["Al", 0.931, 0.956, 0.5579], ["O", 0.1721, 0.126, 0.4153], ["Al", 0.3474, 0.3508, 0.2325], ["O", 0.625, 0.1886, 0.4562], ["O", 0.3706, 0.4433, 0.8453], ["Al", 0.7522, 0.3321, 0.6866], ["O", 0.0507, 0.1812, 0.1661], ["O", 0.4907, 0.2847, 0.021], ["O", 0.5389, 0.5535, 0.4778], ["O", 0.3026, 0.4536, 0.5393], ["Hf", 0.866, 0.836, 0.0766], ["Hf", 0.8311, 0.5491, 0.2005], ["O", 0.9505, 0.2246, 0.9342], ["O", 0.4858, 0.3758, 0.6671], ["O", 0.8082, 0.8031, 0.8969], ["O", 0.6156, 0.1452, 0.2062], ["O", 0.0987, 0.0918, 0.8438], ["Hf", 0.1839, 0.0727, 0.2478], ["Al", 0.8552, 0.349, 0.9637], ["O", 0.3455, 0.1837, 0.2076], ["O", 0.9901, 0.9668, 0.0332], ["O", 0.2408, 0.1985, 0.6614], ["O", 0.1701, 0.5999, 0.8648], ["O", 0.7078, 0.8928, 0.1467], ["Hf", 0.7165, 0.6061, 0.5323], ["O", 0.2745, 0.8205, 0.9191], ["Al", 0.014, 0.7962, 0.3059], ["Al", 0.4603, 0.8655, 0.2293], ["O", 0.8625, 0.876, 0.6796], ["Al", 0.94, 0.7963, 0.8032], ["O", 0.1228, 0.8953, 0.2381], ["Al", 0.3517, 0.6182, 0.1653], ["O", 0.885, 0.3737, 0.7713], ["O", 0.6984, 0.3473, 0.9634], ["O", 0.6155, 0.9724, 0.7164], ["O", 0.2162, 0.0277, 0.0579], ["Hf", 0.1552, 0.8454, 0.0487], ["O", 0.826, 0.3304, 0.1379], ["O", 0.6833, 0.7968, 0.5129], ["Hf", 0.3766, 0.6273, 0.474], ["O", 0.5731, 0.9468, 0.3167], ["O", 0.5784, 0.5675, 0.9446], ["O", 0.4471, 0.1138, 0.8379], ["O", 0.3429, 0.968, 0.299], ["Hf", 0.3737, 0.1302, 0.0133], ["O", 0.6949, 0.6953, 0.7086], ["O", 0.3185, 0.5643, 0.3138], ["Al", 0.0568, 0.1182, 0.0026], ["O", 0.1261, 0.6269, 0.6293], ["O", 0.8804, 0.5132, 0.9873], ["Al", 0.5994, 0.6203, 0.0941], ["O", 0.7059, 0.4016, 0.5398], ["O", 0.7632, 0.6577, 0.3432], ["O", 0.1058, 0.3799, 0.8025], ["Hf", 0.0044, 0.2244, 0.7375], ["O", 0.0091, 0.8442, 0.4711], ["O", 0.3307, 0.4636, 0.1103], ["Hf", 0.4874, 0.118, 0.35], ["O", 0.8378, 0.2025, 0.6267]]}, "run_times": ["r²SCAN and HSE06 on the channel's crystal in our DFT code (8 atoms): 64 s on 16 vCPUs (AMD EPYC).", "melt, quench and vibrations of the glass with PET-MAD, 6 runs (110 atoms): 1,183 to 3,055 s each on 4 vCPUs (AMD EPYC, Intel Xeon).", "r²SCAN relaxation of the glass in our DFT code, 6 runs (110 atoms): 103 to 421 s each on 16 vCPUs (AMD EPYC, Intel Xeon).", "levels of the glass in our DFT code, once with HSE06 and twice with dielectric-dependent PBE0, 6 runs (110 atoms): 289 to 497 s each on 16 vCPUs (AMD EPYC).", "melt and quench of the insulator on the channel with PET-MAD, 10 runs (265 atoms): 516 to 1,347 s each on 16 vCPUs (AMD EPYC, Intel Xeon).", "r²SCAN relaxation of the stack in our DFT code, 10 runs (265 atoms): 370 to 1,816 s each on 16 vCPUs (AMD EPYC, Intel Xeon)."]}